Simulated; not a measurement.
{"property": "adsorption energy", "adsorbate": "InCl3", "adsorbate_name": "indium trichloride", "adsorbate_formula": "Cl3In", "surface": "bare Mo(110)", "series": ["Adsorption of the compounds MCl3 on bare Mo(110), changing the central atom M", "Adsorption of InCl3 on the close-packed faces of bare metals, changing the metal", "Adsorption of InCl3 on the metals, nitrides and oxides that meet in selective deposition, changing the surface"], "definition": "The energy of the slab with one adsorbate, less those of the relaxed clean slab and the free adsorbate, so that a negative one means binding. It has no zero-point, thermal or spin–orbit term.", "method": "Plane-wave PAW DFT, with a dipole correction and Gaussian smearing of 0.2 eV, extrapolated to none. r²SCAN+rVV10 relaxed the slabs at a cutoff of 570 eV with a Γ-centred 3×3 mesh. rev-vdW-DF2 and vdW-DF2 each relaxed the lowest structure and its references again, with no search of its own (so a looser form may be lower in it) and with the slab scaled to its own lattice, at 510 eV (570 for vdW-DF2). The free adsorbate is in a box, at Γ with 0.01 eV of smearing. The DFT code's cutoffs are the middle of a smooth edge, and its single points have its search for lower electronic states. The slab's runs have no spin.", "slab": "The slab was cut from the bulk crystal, with 4 atomic layers. The lowest 2 are held at the bulk's places. Its cell has 64 Mo, and one adsorbate on one side, which is 0.89 per nm².", "search": "The learned potential PET-MAD with D3 and another learned potential proposed poses from 208 starts and 48 further moves. DFT took a few steps in 7 trials, and went on to relax 2. The search was for the whole molecule, and didn't look for its reactions, whose products may lie much lower. Starts were put in contact, so a barrier may lie between the gas and a structure here.", "known_errors": "Against 21 measured energies of atoms, CH₃, CO and NO on late transition metals, most at a higher coverage than ours, r²SCAN+rVV10 failed our check. It missed them by 0.55 eV on average (23% of their mean), always binding too strongly, and changes between like cases by 0.14 eV (38%). The other methods' errors in the energies were 20% in rev-vdW-DF2, 8% in vdW-DF2 and 8% in RPBE. For CO and NO alone r²SCAN+rVV10's error was 51%, and it put CO on another site on 4 of 5 metals where it is measured on top. None of those adsorbates had Cl or In. Against the RPA on its own structures, on Cu, Ru, Mo and TiN, r²SCAN+rVV10 bound molecules more strongly by 0.42 eV on average (44%, in 38 cases), and atoms and radicals by 0.45 eV (12%, in 17). rev-vdW-DF2 did so by 21% and 13%. In 70 random cases, two searches that were at least as thorough as this one differed by over 0.05 eV in five (by up to 1.2 eV, or about 50%), and in a sixth only one of them found a minimum with the molecule whole. So a lower structure is missed in a few per cent or more. In 25 cases, 1.3 to 2 times the area moved the energy by 0.02 eV on average (1%), and 0.19 at most. On ten metallic faces two more held layers moved CO's and O's energies by 0.06 eV on average (2%), and by 0.13 at most.", "notes": ["The energies count from a single molecule, but its vapour can be largely dimers or larger clusters, from which it would bind less strongly."], "outcome": "No start stayed whole when DFT relaxed it, even one that began with no bond to the surface, so there is no value for the whole adsorbate. The rest is for the lowest product of those starts or of the same at other sites, which needn't be the lowest that there is.", "energy_of_that_product_eV": {"r²SCAN+rVV10": -6.41, "rev-vdW-DF2": -6.1, "vdW-DF2": -5.04}, "agreement": "The 3 functionals agree on the sign. They span 1.37 eV, or 21% of r²SCAN+rVV10's value.", "in_r²SCAN+rVV10": {"geometry": {"about": "A bond here is a distance within 0.4 Å of the sum of two covalent radii, or 0.3 Å with H.", "binding": "It is split into In (bonded to the surface's Mo) and 3 × Cl (bonded to the surface's Mo). Within the adsorbate 3 In–Cl bonds opened.", "bonds_to_the_surface": {"adsorbate In (which had bonds to 3 Cl) to surface Mo": {"ang": [2.79, 2.79, 3.06, 3.15], "bond_index_ICOBI": [0.52, 0.5, 0.35, 0.32]}, "adsorbate Cl (which had bonds to 1 In) to surface Mo": {"ang": [2.5, 2.5, 2.51, 2.52, 2.52, 2.57, 2.59, 2.6, 2.62], "bond_index_ICOBI": [0.33, 0.33, 0.31, 0.31, 0.3, 0.28, 0.27, 0.26, 0.24]}}, "height_of_its_lowest_Cl_over_the_outermost_Mo_ang": 1.92, "largest_move_in_the_slab_but_for_H_ang": {"Mo": 0.14}, "shortest_distance_to_its_periodic_images_ang": 3.86}, "rVV10's_term_within_the_whole_eV": -0.72, "bader_charges_e": {"net_on_the_adsorbate's_atoms": -1.86, "at_its_closest_bonds_before_and_after": {"adsorbate Cl (which had bonds to 1 In)": [-0.54, -0.64], "adsorbate In (which had bonds to 3 Cl)": [1.62, 0.05], "surface Mo": [-0.07, -0.09]}}, "dipole_of_the_free_adsorbate_debye": 0.0, "work_function_clean_and_covered_eV": [4.74, 4.46], "d_band_centre_of_the_clean_site_from_the_fermi_level_eV": {"Mo": -0.22}, "other_relaxed_structures": [{"binding": "It is split into ClIn (bonded to the surface's Mo) and 2 × Cl (bonded to the surface's Mo). Within the adsorbate 2 In–Cl bonds opened.", "energy_from_the_same_zero_eV": -5.45}], "structure": {"about": "In Å, from the slab's nearest atom, with z along the outward normal.", "cell_ang": [[10.891, 0.0, 0.0], [-3.63, 10.268, 0.0], [0.0, 0.0, 28.0]], "adsorbate": ["In 2.92 3.71 2.22", "Cl -2.15 3.31 1.89", "Cl 1.30 -0.94 1.91", "Cl -0.24 6.09 1.91"], "nearest_atoms_of_the_slab": ["Mo 0.00 0.00 0.00", "Mo -0.78 2.45 -0.01", "Mo 0.12 7.62 -0.04", "Mo 1.07 5.04 0.04", "Mo -3.59 2.53 -0.02", "Mo 0.94 -2.61 -0.01", "Mo 2.82 -0.11 -0.01", "Mo -1.80 5.15 0.05", "Mo 3.71 5.12 -0.05", "Mo 1.86 2.50 -0.06", "Mo 4.64 2.52 -0.02", "Mo -4.50 5.12 -0.05"]}}, "as_the_other_functionals_relaxed_it": {"rev-vdW-DF2": {"lattice_longer_by_percent": 0.1, "bond_from_its_In_to_Mo_ang": 2.83}, "vdW-DF2": {"lattice_longer_by_percent": 2.7, "bond_from_its_Cl_to_Mo_ang": 2.57}}, "orbital_levels_from_the_vacuum_eV": {"about": "An empty level within 1.2 eV of the vacuum is left out.", "r²SCAN+rVV10": {"free_adsorbate": {"highest_filled": -8.33, "lowest_empty": -3.54}}}, "runs_below": "They are those on the slab with its adsorbate, and any that ran out of memory. The references' had like inputs, and are left out with their warnings. The first steps were stopped after six on purpose, which the DFT code can call a failure.", "run_times": ["relaxations with a learned potential, and not DFT (68 atoms): 24 s on one shared H100.", "search for poses with the learned potential PET-MAD-S 1.6.0 and D3 (68 atoms): 379 s on 16 vCPUs (Intel Xeon).", "r²SCAN+rVV10 first steps from several poses in the DFT code, 2 runs (68 atoms): 886 to 1,415 s each on 8 vCPUs (AMD EPYC, Intel Xeon).", "r²SCAN+rVV10 relaxation, 2 runs (68 atoms): 879 to 1,273 s each on 8 vCPUs (AMD EPYC, Intel Xeon).", "run in the DFT code that needed more memory, 2 runs: 310 to 485 s each on 8 vCPUs (AMD EPYC).", "r²SCAN+rVV10 single point (68 atoms): 437 s on 16 vCPUs (AMD EPYC).", "r²SCAN+rVV10 single point (68 atoms): 415 s on 8 vCPUs (AMD EPYC).", "rev-vdW-DF2 relaxation (68 atoms): 595 s on 8 vCPUs (Intel Xeon).", "rev-vdW-DF2 single point (68 atoms): 182 s on 8 vCPUs (Intel Xeon).", "vdW-DF2 relaxation (68 atoms): 326 s on 8 vCPUs (AMD EPYC).", "vdW-DF2 single point (68 atoms): 80 s on 16 vCPUs (AMD EPYC)."]}